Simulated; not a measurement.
{"formula": "Ni2VTe3", "space_group": "P2_1/m", "property": "relaxed structure and formation energy", "method": {"name": "r²SCAN+rVV10", "program": "dft", "known_error": "On layered crystals in our tests, it missed measured formation enthalpies by 0.08 eV per atom and volumes by 1.9% on average. Its competing phases and elements may have used any of our builds. Put on one zero, their energies agreed within 0.13 meV per atom in nine of ten, but about one magnetic run in fifty ended in another state."}, "notes": ["A learned potential took the relaxation's first steps, and DFT finished it. No distortion of lower symmetry was looked for, except any that an order of spins or orbitals brings, so the crystal may be unstable against one.", "The values with spin–orbit coupling rest on a further run, with no atom moved and the spins started along c. All the others leave it out.", "The hull is built from a list of measured and predicted phases of these elements, in the same method. Most of those were relaxed by a learned potential and then loosely by DFT, which in a few left the potential's cell as it was.", "In our tests the cohesive energies of 22 transition metals missed by 0.4 eV per atom on average, and a compound carries its elements' errors in proportion.", "The states at the Fermi level are averaged over about 0.1 eV.", "A label such as Ni1 counts that element's sites, in the structure's order.", "The formation energy is relative to ferromagnetic fcc Ni, bcc V and trigonal Te.", "Our list of phases has no other structure of this formula, so none was compared.", "r²SCAN+rVV10 can give a metal moments that are too large, or that the real one lacks, and can choose the wrong order."], "structure": {"cell": {"a": 7.428, "b": 3.706, "c": 10.075, "beta": 108.17}, "sites": [["Ni", "2e", 0.0437, 0.25, 0.435], ["Ni", "2e", 0.5913, 0.25, 0.0871], ["V", "2e", 0.2057, 0.25, 0.6995], ["Te", "2e", 0.5723, 0.25, 0.8317], ["Te", "2e", 0.722, 0.25, 0.4913], ["Te", "2e", 0.9456, 0.25, 0.1722]], "relaxed_in": "r²SCAN+rVV10", "before_relaxation": {"source": "a calculated one, made by putting other elements into a structure from the Materials Project or the Crystallography Open Database and relaxing it with the learned potential PET-OMat", "space_group": "P2_1/m", "cell": {"a": 7.703, "b": 3.671, "c": 10.276, "beta": 109.89}, "sites": [["Ni", "2e", 0.039, 0.25, 0.4342], ["Ni", "2e", 0.5944, 0.25, 0.0878], ["V", "2e", 0.2098, 0.25, 0.7002], ["Te", "2e", 0.5668, 0.25, 0.8309], ["Te", "2e", 0.7236, 0.25, 0.4883], ["Te", "2e", 0.9408, 0.25, 0.1739]]}}, "values": {"formation_energy_eV_per_atom": -0.348, "energy_above_hull_meV_per_atom": 1, "cohesive_energy_eV_per_atom": 4.06, "band_gap_eV": 0.0, "states_at_fermi_level_per_eV_per_atom": 0.41, "unenhanced_sommerfeld_coefficient_mJ_per_K2_per_mol_of_atoms": 0.97, "density_g_per_cm3": 6.95, "volume_Å3_per_atom": 21.96, "magnetic_order": "antiferromagnetic", "kind_of_order_is_decided_in_this_method": true, "net_moment_μB_per_formula_unit": 0.0, "formation_energy_with_spin_orbit_eV_per_atom": -0.342, "band_gap_with_spin_orbit_eV": 0.0, "states_at_fermi_level_with_spin_orbit_per_eV_per_atom": 0.42, "dimensions_of_bonding": 2, "is_polar": false, "nearest_neighbours_Å": {"Ni–Ni": 2.47, "Ni–Te": 2.49, "Ni–V": 2.56}, "neighbours": {"Ni1": "2 Ni at 2.47 Å, 4 Te (2 at 2.49, 1 at 2.52 and 1 at 2.62 Å) and 3 V (1 at 2.56 and 2 at 2.67 Å) [NiTe₄ tetrahedron, angles 96 to 122°]", "Ni2": "4 Te (2 at 2.49, 1 at 2.50 and 1 at 2.53 Å), 2 Ni at 2.62 Å and 2 V at 2.88 Å [NiTe₄ tetrahedron, angles 94 to 117°]", "V": "5 Ni (1 at 2.56, 2 at 2.67 and 2 at 2.88 Å) and 5 Te (1 at 2.63, 2 at 2.70 and 2 at 2.84 Å) [1 more Te at 3.55 Å]", "Te1": "3 Ni (2 at 2.49 and 1 at 2.53 Å) and 1 V at 2.63 Å", "Te2": "3 Ni (2 at 2.49 and 1 at 2.62 Å) and 2 V at 2.84 Å", "Te3": "2 Ni at 2.50 and 2.52 Å and 2 V at 2.70 Å"}, "shortest_distances_of_other_pairs_Å": {"V–V": 3.71}, "lowest_mixture_of_other_formulas": [{"formula": "NiTe", "space_group": "R3m", "share_of_atoms": 0.667, "formation_energy_eV_per_atom": -0.208, "structure_is_by_analogy": true}, {"formula": "VTe", "space_group": "P6_3/mmc", "share_of_atoms": 0.333, "formation_energy_eV_per_atom": -0.633, "structure_is_from": "the Materials Project"}], "energy_above_that_mixture_meV_per_atom": 1}, "notes_on_the_results": {"notes": ["Through its 4 Te, Ni1 shares edges with 2 Ni and 3 V, and corners with 3 Ni (Ni–Te–Ni 96 to 107°) and 2 V. Through its 4 Te, Ni2 shares edges with 2 Ni and 2 V, and corners with 3 Ni (Ni–Te–Ni 96 to 107°) and 1 V. Through its 5 Te, V shares edges with 5 Ni and 2 V, and corners with 3 Ni.", "The strongest bonds, judged by their lengths, form layers, and the shortest contact between those is Te–Te at 3.83 Å.", "The relaxed crystal is itself among the listed phases, one built by analogy with a form of TaNi₂Te₃."]}, "run_times": {"relaxation_and_ground_state": ["The learned potential PET-OMat, first guess at the structure, which DFT may not use (12 atoms): 9 s on 4 vCPUs (AMD EPYC).", "r²SCAN+rVV10 single point (12 atoms, 48 k-points, spin-polarised): 98 s on 4 vCPUs (AMD EPYC).", "r²SCAN+rVV10 relaxation, 4 runs (spin-polarised): from 37 s (12 atoms, 144 k-points, 7 steps) to 1.8 min (24 atoms, 168 k-points, 5 steps) on 16 vCPUs (AMD EPYC), summing to 4.1 min.", "r²SCAN+rVV10 single point, 47 runs (light settings): from 8 s (12 atoms, 168 k-points) to 46 s (24 atoms, 100 k-points, spin-polarised) on 16 vCPUs, summing to 21 min.", "r²SCAN+rVV10 single point with band energies (24 atoms, 168 k-points, bands at 159 k-points, spin-polarised): 2.6 min on 16 vCPUs (AMD EPYC).", "r²SCAN+rVV10 single point with density of states (24 atoms, 36 k-points, 288-point k-mesh for the density of states, spin-polarised): 59 s on 16 vCPUs (AMD EPYC).", "r²SCAN+rVV10+SOC single point with density of states (24 atoms, 36 k-points, 288-point k-mesh for the density of states): 3.0 min on 16 vCPUs (AMD EPYC).", "Together these used 8.5 vCPU-hours."]}}